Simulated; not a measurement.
{"formula": "Rb2MgPa2Se6", "space_group": "C2/m", "property": "magnetic ground state among collinear orders", "method": {"name": "r²SCAN+rVV10", "program": "dft", "known_error": "On compounds of Ce, Yb and the actinides in our tests, it told rightly whether a magnet has a net moment or is an antiferromagnet in 29 of 41, and gave moments to 30 of 43 that have no magnetic order. Its competing phases and elements may have used any of our builds. Put on one zero, their energies agreed within 0.13 meV per atom in nine of ten, but about one magnetic run in fifty ended in another state."}, "notes": ["The moments are spins alone, and a site's is that within a sphere whose radius is about 0.4 of its atom's shortest bond.", "The values with spin–orbit coupling rest on a further run, with no atom moved and the spins started along c. All the others leave it out.", "Few compounds of Pa have been made, so a missing competing phase is likelier than usual.", "A partly filled 5f shell has several states in r²SCAN, and a calculation can end in one that is up to 0.1 eV per atom above the lowest, with another gap and another ranking of the magnetic orders.", "The moments on protactinium are the spins alone, without the orbital moment, which opposes the spin and is usually as large or larger. The real moments on protactinium, and their order, may be quite different, or they may vanish.", "r²SCAN puts the filled 5f levels of protactinium too high and the empty ones too low, so the real gap may be much wider than r²SCAN's.", "With spin–orbit coupling a gap in r²SCAN+rVV10 is usually too narrow, so it needn't be nearer the real one than the gap without."], "caution": "Some of these results are doubtful; see the notes after them.", "structure": {"cell": {"a": 7.187, "b": 12.415, "c": 8.399, "beta": 106.48}, "sites": [["Rb", "4g", 0, 0.166, 0], ["Mg", "2c", 0, 0, 0.5], ["Pa", "4h", 0, 0.3334, 0.5], ["Se", "4i", 0.2622, 0, 0.3087], ["Se", "8j", 0.2296, 0.1645, 0.6938]], "relaxed_in": "r²SCAN+rVV10", "starting_structure": "a calculated one from the Alexandria database"}, "values": {"magnetic_order": "antiferromagnetic", "kind_of_order_is_decided_in_this_method": true, "net_moment_μB_per_formula_unit": 0.0, "site_moments_μB": {"Pa": [0.97, -0.97]}, "with_spin_orbit": {"sizes_of_spin_moments_μB": {"Pa": 0.89}}, "without_it_on_the_same_k_points": {"sizes_of_spin_moments_μB": {"Pa": 0.97}}, "list_of_orders": [{"order": "the ground state's order (spins opposed in 2/3 of the Pa–Pa pairs at 4.14 Å and none at 8.40 Å)", "energy_meV_per_magnetic_atom": -162}, {"order": "spins opposed in 2/3 of the Pa–Pa pairs at 4.14 Å and all at 8.40 Å", "energy_meV_per_magnetic_atom": -162}, {"order": "spins opposed in 1/3 of the Pa–Pa pairs at 4.14 Å and none at 8.40 Å", "energy_meV_per_magnetic_atom": -15.7}, {"order": "spins opposed in 1/3 of the Pa–Pa pairs at 4.14 Å and all at 8.40 Å", "energy_meV_per_magnetic_atom": -15.7}, {"order": "spins opposed in all of the Pa–Pa pairs at 4.14 Å and all at 8.40 Å", "energy_meV_per_magnetic_atom": -3.8}, {"order": "parallel spins", "energy_meV_per_magnetic_atom": 0}]}, "ground_state": {"method": "r²SCAN+rVV10", "program": "dft", "energy_above_hull_meV_per_atom": 30}, "notes_on_the_results": {"notes": ["By their coarse meshes of k-points, the list's energies can be several meV off.", "Spins are opposed in 2/3 of the Pa–Pa pairs at 4.14 Å. The spins form alternating (100) layers, 3.4 Å apart.", "This is the lowest state found from 13 collinear starts. The list's distances and energies, per Pa, are from rougher runs with fewer k-points, on the structure relaxed from parallel spins. With the two compared states relaxed and with the full k-points, this state lies 1.3 meV per Pa below parallel spins. The list leaves out further states, from −5.0 up. In the list, the state at 0 is a metal.", "The list's differences are far larger than the final runs', so its states probably have other fillings of the orbitals, and those differences aren't couplings of the spins.", "The ground state's band edges weren't searched for again with spin–orbit coupling, so its gap with that may be too wide."]}}